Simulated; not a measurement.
{"formula": "Na4Ce3SnS8", "space_group": "R-3m", "property": "magnetic ground state among collinear orders", "method": {"name": "r²SCAN", "program": "dft", "known_error": "On compounds of Ce, Yb and the actinides in our tests, it told rightly whether a magnet has a net moment or is an antiferromagnet in 29 of 41, and gave moments to 30 of 43 that have no magnetic order. Its competing phases and elements may have used any of our builds. Put on one zero, their energies agreed within 0.13 meV per atom in nine of ten, but about one magnetic run in fifty ended in another state."}, "notes": ["The moments are spins alone, and a site's is that within a sphere whose radius is about 0.4 of its atom's shortest bond.", "The values with spin–orbit coupling rest on a further run, with no atom moved and the spins started along c. All the others leave it out. A small change in Ce's spin doesn't show that the coupling matters little.", "The polarisation is averaged over about 0.1 eV.", "r²SCAN leaves the 4f electron of trivalent Ce at the Fermi level, which can make an insulator a metal. A partly filled 4f shell has several states in r²SCAN, and a calculation can end in one that is up to 0.1 eV per atom above the lowest.", "r²SCAN can give a metal moments that are too large, or that the real one lacks, and can choose the wrong order.", "The moment on Ce is the spin alone, without the orbital moment, which opposes the spin and is usually larger."], "caution": "Some of these results are doubtful; see the notes after them.", "structure": {"cell": {"a": 8.278, "c": 19.681}, "sites": [["Na", "3a", 0, 0, 0], ["Na", "9e", 0.5, 0, 0], ["Ce", "9d", 0.5, 0, 0.5], ["Sn", "3b", 0, 0, 0.5], ["S", "6c", 0, 0, 0.2451], ["S", "18h", 0.1625, 0.8375, 0.0896]], "relaxed_in": "r²SCAN", "starting_structure": "a calculated one from the Alexandria database"}, "values": {"magnetic_order": "ferrimagnetic", "kind_of_order_is_decided_in_this_method": false, "net_moment_μB_per_formula_unit": 0.67, "magnetisation_T": 0.02, "site_moments_μB": {"Ce": [0.72, -0.72]}, "spin_polarisation_at_fermi_level_percent": 30, "with_spin_orbit": {"sizes_of_spin_moments_μB": {"Ce": 0.7}, "net_spin_moment_μB_per_formula_unit": 0.66}, "without_it_on_the_same_k_points": {"sizes_of_spin_moments_μB": {"Ce": 0.72}, "net_spin_moment_μB_per_formula_unit": 0.67}, "list_of_orders": [{"order": "spins opposed in 2/3 of the Ce–Ce pairs at 4.13 Å, 1/3 at 7.00 Å and 1/3 at 7.15 Å", "energy_meV_per_magnetic_atom": -58}, {"order": "spins opposed in 2/3 of the Ce–Ce pairs at 4.13 Å, 1/3 at 7.00 Å and 2/3 at 7.15 Å", "energy_meV_per_magnetic_atom": -58}, {"order": "the ground state's order (spins opposed in 2/3 of the Ce–Ce pairs at 4.13 Å, 2/3 at 7.00 Å and 2/3 at 7.15 Å)", "energy_meV_per_magnetic_atom": -58}, {"order": "spins opposed in 2/3 of the Ce–Ce pairs at 4.13 Å, 2/3 at 7.00 Å and 1/3 at 7.15 Å", "energy_meV_per_magnetic_atom": -58}, {"order": "parallel spins", "energy_meV_per_magnetic_atom": 0}]}, "ground_state": {"method": "r²SCAN", "program": "dft", "energy_above_hull_meV_per_atom": 17}, "notes_on_the_results": {"notes": ["By their coarse meshes of k-points, the list's energies can be several meV off.", "The magnetic order is undecided, since the lowest states are too close to rank with confidence. One of them has opposed spins and no net moment, and the values are for another. Spins are opposed in 2/3 of the Ce–Ce pairs at 4.14 Å.", "No state is clearly lower than this one, of those found from seven collinear starts. The list's distances and energies, per Ce, are from rougher runs with fewer k-points, on the structure relaxed from parallel spins. With the two compared states relaxed and with the full k-points, this state lies 58 meV per Ce below parallel spins. The list leaves out further states, from 0.0 up.", "In our runs on such 4f spins, the parallel order and the best opposed one mostly lie within a few meV, so a difference this large probably comes from another filling of the 4f orbitals. So the order is in doubt.", "The ground state's Fermi level lies less than 0.1 eV below a gap of about 0.7 eV, with 1 hole between them for every 16 atoms. It isn't a half-metal: the minority spin has a gap of 0.81 eV, but the bands that touch have opposite spins."]}}